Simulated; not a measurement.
{"formula": "Ag2SbTe5", "space_group": "P-1", "property": "relaxed structure and formation energy", "method": {"name": "r²SCAN+rVV10", "program": "dft"}, "notes": ["A learned potential took the relaxation's first steps, and DFT finished it. No distortion of lower symmetry was looked for, except any that an order of spins or orbitals brings, so the crystal may be unstable against one.", "The values with spin–orbit coupling rest on a further run, with no atom moved. All the others leave it out.", "The hull is built from a list of measured and predicted phases of these elements, in the same method. Most of those were relaxed by a learned potential and then loosely by DFT, which in a few left the potential's cell as it was.", "In our tests the cohesive energies of 22 transition metals missed by 0.4 eV per atom on average, and a compound carries its elements' errors in proportion.", "The states at the Fermi level are averaged over about 0.1 eV.", "A label such as Ag1 counts that element's sites, in the structure's order.", "The formation energy is relative to fcc Ag, rhombohedral Sb and trigonal Te.", "Our list of phases has no other structure of this formula, so none was compared."], "structure": {"cell": {"a": 6.188, "b": 6.817, "c": 6.84, "alpha": 78.5, "beta": 63.1, "gamma": 63.86}, "sites": [["Ag", "1a", 0, 0, 0], ["Ag", "1d", 0.5, 0, 0], ["Sb", "1g", 0, 0.5, 0.5], ["Te", "1h", 0.5, 0.5, 0.5], ["Te", "2i", 0.2222, 0.0084, 0.5473], ["Te", "2i", 0.2697, 0.4522, 0.0076]], "relaxed_in": "r²SCAN+rVV10", "before_relaxation": {"source": "a calculated one from the Alexandria database", "space_group": "P-1", "cell": {"a": 6.215, "b": 6.786, "c": 6.914, "alpha": 79.66, "beta": 63.42, "gamma": 66.27}, "sites": [["Ag", "1a", 0, 0, 0], ["Ag", "1d", 0.5, 0, 0], ["Sb", "1g", 0, 0.5, 0.5], ["Te", "1h", 0.5, 0.5, 0.5], ["Te", "2i", 0.2228, 0.0077, 0.5485], ["Te", "2i", 0.2711, 0.4482, 0.0079]]}}, "values": {"formation_energy_eV_per_atom": 0.021, "energy_above_hull_meV_per_atom": 93, "cohesive_energy_eV_per_atom": 2.69, "band_gap_eV": 0.0, "states_at_fermi_level_per_eV_per_atom": 0.31, "unenhanced_sommerfeld_coefficient_mJ_per_K2_per_mol_of_atoms": 0.73, "density_g_per_cm3": 7.01, "volume_Å3_per_atom": 28.88, "magnetic_order": "none", "formation_energy_with_spin_orbit_eV_per_atom": 0.027, "band_gap_with_spin_orbit_eV": 0.0, "states_at_fermi_level_with_spin_orbit_per_eV_per_atom": 0.32, "dimensions_of_bonding": 3, "is_polar": false, "nearest_neighbours_Å": {"Ag–Te": 2.76, "Sb–Te": 3.02}, "neighbours": {"Ag1": "4 Te (2 at 2.76 and 2 at 3.35 Å, the nearest two 180° apart) and 2 Ag at 3.09 Å", "Ag2": "4 Te (2 at 2.77 and 2 at 3.34 Å) and 2 Ag at 3.09 Å", "Sb": "6 Te (4 at 3.02 and 2 at 3.09 Å) [SbTe₆ octahedron]", "Te1": "2 Sb at 3.09 Å and 4 Te (2 at 3.11 and 2 at 3.12 Å)", "Te2": "2 Ag at 2.76 and 3.34 Å, 1 Sb at 3.02 Å and 3 Te (1 at 3.12 and 2 at 3.15 Å)", "Te3": "2 Ag at 2.77 and 3.35 Å, 1 Sb at 3.02 Å and 3 Te (1 at 3.11 and 2 at 3.15 Å)"}, "lowest_mixture_of_other_formulas": [{"formula": "AgSb6Te10", "space_group": "R-3m", "share_of_atoms": 0.354, "formation_energy_eV_per_atom": -0.124, "structure_is_by_analogy": true}, {"formula": "Ag2Te", "space_group": "P2_1/c", "share_of_atoms": 0.344, "formation_energy_eV_per_atom": -0.081, "structure_is_from": "the Materials Project"}, {"formula": "Te", "share_of_atoms": 0.302}], "energy_above_that_mixture_meV_per_atom": 93}, "notes_on_the_results": {"notes": ["Through its 4 Te, each Ag shares edges with 2 Sb, and corners with 4 Ag (Ag–Te–Ag 178°). Through its 6 Te, Sb shares edges with 4 Ag, and corners with 2 Sb (Sb–Te–Sb 180°).", "No lower state came from starting with parallel or opposed spins."], "on_the_method": {"known_error": "On compounds with a large volume per atom in our tests, it missed measured formation enthalpies by 0.06 eV per atom and volumes by 1.7% on average. Its competing phases and elements may have used any of our builds. Put on one zero, their energies agreed within 0.13 meV per atom in nine of ten, but about one magnetic run in fifty ended in another state."}}, "run_times": {"relaxation_and_ground_state": ["The learned potential PET-MAD, first guess at the structure, which DFT may not use (8 atoms): 22 s on 4 vCPUs (Intel Xeon).", "r²SCAN+rVV10 single point (8 atoms, 48 k-points, spin-polarised): 18 s on 4 vCPUs (AMD EPYC).", "r²SCAN+rVV10 single point, 11 runs (light settings): from 5 s (8 atoms, 150 k-points) to 38 s (16 atoms, 75 k-points, spin-polarised) on 16 vCPUs, summing to 2.9 min.", "r²SCAN+rVV10 relaxation, 3 runs (8 atoms): from 21 s (180 k-points, 5 steps) to 40 s (448 k-points, 6 steps) on 16 vCPUs, summing to 85 s.", "r²SCAN+rVV10 single point with band energies (8 atoms, 252 k-points, bands at 544 k-points): 19 s on 16 vCPUs (AMD EPYC).", "r²SCAN+rVV10 single point with density of states (8 atoms, 5×5×5 k-mesh, 10×10×10 k-mesh for the density of states): 13 s on 16 vCPUs (AMD EPYC).", "r²SCAN+rVV10+SOC single point with density of states (8 atoms, 5×5×5 k-mesh, 10×10×10 k-mesh for the density of states): 60 s on 16 vCPUs (AMD EPYC).", "Together these used 96 vCPU-minutes."]}}